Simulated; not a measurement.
{"formula": "V11Co", "space_group": "Immm", "property": "relaxed structure and formation energy", "method": {"name": "r²SCAN", "program": "dft", "known_error": "On magnetic metals in our tests, it missed measured formation enthalpies by 0.08 eV per atom and volumes by 2% on average. Its competing phases and elements may have used any of our builds. Put on one zero, their energies agreed within 0.13 meV per atom in nine of ten, but about one magnetic run in fifty ended in another state."}, "notes": ["A learned potential took the relaxation's first steps, and DFT finished it. No distortion of lower symmetry was looked for, except any that an order of spins or orbitals brings, so the crystal may be unstable against one.", "The hull is built from a list of measured and predicted phases of these elements, in the same method. Most of those were relaxed by a learned potential and then loosely by DFT, which in a few left the potential's cell as it was.", "In our tests the cohesive energies of 22 transition metals missed by 0.4 eV per atom on average, and a compound carries its elements' errors in proportion.", "The states at the Fermi level are averaged over about 0.1 eV.", "A label such as V1 counts that element's sites, in the structure's order.", "The formation energy is relative to bcc V and ferromagnetic fcc Co (lower in r²SCAN than its usual form).", "Our list of phases has no other structure of this formula, so none was compared.", "r²SCAN puts the magnetic metals Cr, Fe and Co too low in energy beside many of their compounds, so one that has been made can seem unstable, most of all where that element is among its competing phases. In our tests, the formation energies of CoSb, Co₂P, Zr₂Co, HfCo₂, FeGe, FeSi and Cr₃Si lay about 0.1 to 0.2 eV per atom above measured ones, but those of Pt's alloys with Cr or Fe (CrPt₃, FePt, FePt₃ and Fe₃Pt) lay about as far below."], "caution": "Some of these results are doubtful; see the notes after them.", "structure": {"cell": {"a": 4.244, "b": 5.924, "c": 12.317}, "sites": [["V", "2a", 0, 0, 0], ["V", "4h", 0, 0.2467, 0.5], ["V", "4i", 0, 0, 0.3326], ["V", "4j", 0.5, 0, 0.1642], ["V", "8l", 0, 0.2507, 0.1656], ["Co", "2d", 0.5, 0, 0.5]], "relaxed_in": "r²SCAN", "before_relaxation": {"source": "a guess, made by putting other elements into another crystal's structure, and relaxing or resizing it with learned potentials", "space_group": "Immm", "cell": {"a": 4.184, "b": 5.916, "c": 12.531}, "sites": [["V", "2a", 0, 0, 0], ["V", "4h", 0, 0.2497, 0.5], ["V", "4i", 0, 0, 0.3341], ["V", "4j", 0.5, 0, 0.1658], ["V", "8l", 0, 0.2501, 0.1659], ["Co", "2d", 0.5, 0, 0.5]]}}, "values": {"formation_energy_eV_per_atom": -0.046, "energy_above_hull_meV_per_atom": 7, "cohesive_energy_eV_per_atom": 4.72, "band_gap_eV": 0.0, "states_at_fermi_level_per_eV_per_atom": 1.11, "unenhanced_sommerfeld_coefficient_mJ_per_K2_per_mol_of_atoms": 2.61, "density_g_per_cm3": 6.64, "volume_Å3_per_atom": 12.9, "magnetic_order": "ferrimagnetic", "kind_of_order_is_decided_in_this_method": false, "net_moment_μB_per_formula_unit": 0.64, "dimensions_of_bonding": 3, "is_polar": false, "nearest_neighbours_Å": {"V–Co": 2.52, "V–V": 2.52}, "neighbours": {"V1": "12 V (4 at 2.52, 4 at 2.60 and 4 at 2.93 Å) and 2 Co at 2.96 Å", "V2": "12 V (6 at 2.52 to 2.60 and 6 at 2.92 to 3.00 Å) and 2 Co at 2.58 Å", "V3": "12 V (8 at 2.53 to 2.59 and 4 at 2.96 to 2.97 Å) and 2 Co at 2.96 Å", "V4": "14 V (8 at 2.52 to 2.59 and 6 at 2.93 to 2.97 Å)", "V5": "1 Co at 2.52 Å and 13 V (7 at 2.52 to 2.59 and 6 at 2.94 to 2.97 Å)", "Co": "14 V (4 at 2.52, 4 at 2.58 and 6 at 2.96 Å)"}, "lowest_mixture_of_other_formulas": [{"formula": "V", "share_of_atoms": 0.667}, {"formula": "V3Co", "space_group": "Pm-3n", "share_of_atoms": 0.333, "formation_energy_eV_per_atom": -0.16, "structure_is_from": "the Materials Project"}], "energy_above_that_mixture_meV_per_atom": 7}, "notes_on_the_results": {"notes": ["The relaxed crystal is itself among the listed phases, one built by analogy with a form of V₆Cr₅Co.", "The magnetic order is undecided, since the lowest states are too close to rank with confidence. DFT often gives a metal weak moments that the real one lacks, so this one's may not be real."]}, "run_times": {"relaxation_and_ground_state": ["The learned potential PET-OMat, first guess at the structure, which DFT may not use (12 atoms): 11 s on 4 vCPUs (AMD EPYC).", "r²SCAN single point, 15 runs (12 atoms): from 14 s (192 k-points, light settings) to 44 s (192 k-points, spin-polarised, light settings) on 4 vCPUs (Intel Xeon), summing to 8.1 min.", "r²SCAN single point, 9 runs (spin-polarised): from 8 s (12 atoms, 288 k-points, light settings) to 2.2 min (24 atoms, 288 k-points) on 16 vCPUs, summing to 8.9 min.", "r²SCAN relaxation, 5 runs: from 20 s (12 atoms, 243 k-points, spin-polarised, 7 steps) to 83 s (24 atoms, 288 k-points, spin-polarised, 5 steps) on 16 vCPUs, summing to 4.1 min.", "r²SCAN single point with band energies (12 atoms, 576 k-points, bands at 249 k-points, spin-polarised): 64 s on 16 vCPUs (Intel Xeon).", "Together these used 4.3 vCPU-hours."]}}